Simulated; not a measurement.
{"material": "amorphous SiO₂/largely crystalline HfO₂ with an oxide layer of 75% Tb and 25% Ti", "family": "dipole layers between amorphous silica and largely crystalline hafnia", "design": {"dopant": "Ti", "codopant": "Tb", "share": 75}, "added_cations_1e14_per_cm2": {"Tb": 5.44, "Ti": 1.81}, "method": "Learned potentials made this structure. NEP89 quenched the two films, and PET-MAD relaxed them, and then, with every mass set to 25 u, melted the middle of the stack at 5000 K, held it at 3200 K for 4.5 ps, cooled it to 1400 K in 9 ps and then to 100 K, and relaxed it. r²SCAN in our DFT code at 500 eV (PAW, Γ point, dipole correction) then relaxed it for up to 12 steps, towards 0.12 eV/Å. Atoms tagged 0 stayed where the potentials put them, and those tagged 2 moved as one body. The undoped stacks' and crystalline oxides' values were calculated beforehand in our DFT code, with the same PAW files. A threshold shift is the vacuum step of a blank, which is the same stack with a layer of HfO₂, less this stack's. The learned potential is poor for open 4f shells, so it melted Y in place of Tb, and only the DFT relaxation tells the two apart. There Tb is trivalent, with its 4f electrons held in the core, so their levels are left out of the gap.", "check_against_measurements": "This method missed its check: for six elements, differences between mean shifts were 0.32 V off, where 0.25 was allowed and predicting no change gives 0.44. That supports a large change's direction, and not its size. The other quantities are unchecked. No measured shift was compared for Tb. Measured with Ti alone, in other stacks: about +0.25 V for 1 nm of its oxide (Maeng et al., Applied Physics Letters 96, 082905, 2010).", "limits": "There is no silicon channel, gate metal or fixed charge, and the layer was put at the interface by hand. The potentials have no explicit long-range electrostatics. PET-MAD's energies favour large dipoles more than r²SCAN's do, so it probably exaggerates differences between layers. The slab's free faces can set its gap. The melt's height is fixed by an assumed volume for each oxide, which the added thickness mostly repeats.", "note": "This is one small glass. Its step scatters from glass to glass by 0.6 to 1.2 V, depending on the layer, so only the mean of many is a prediction. A state's shares are as our DFT code divides it among the atoms, and another division would give other shares.", "caution": "Some of these results are doubtful; see the notes after them.", "zero_of_the_shifts": "The blank only adds HfO₂ to HfO₂, which should shift nothing, yet its vacuum step lies 0.26 ± 0.05 V from that of the stack with no layer, for an unknown cause. So the zero of these shifts is unsure by about that much, and those from the blank were mostly more negative than the measured ones. This layer's mean shift is negative from the blank and positive from the stack with no layer, so the calculation doesn't show which way it moves a threshold.", "threshold_shift_of_all_cells_V": {"mean": -0.257, "standard_error": 0.068, "cells": 128, "mean_from_the_stack_with_no_layer": 0.008}, "r2SCAN": {"vacuum_step_hafnia_less_silica_eV": -1.962, "slab_gap_eV": 3.182, "highest_filled_state_shares": {"O": 0.95, "Si": 0.0, "Hf": 0.04, "Ti": 0.0, "Tb": 0.0}, "lowest_empty_state_shares": {"O": 0.19, "Si": 0.0, "Hf": 0.02, "Ti": 0.78, "Tb": 0.01}, "threshold_shift_V": 0.301, "largest_force_left_eV_per_angstrom": 0.067, "dopants": {"Tb": {"effective_coordination_number": 5.24, "oxygen_bond_angstrom": 2.274, "share_of_its_oxygens_on_Si": 0.58, "share_of_its_oxygens_on_Hf": 0.5}, "Ti": {"effective_coordination_number": 4.49, "oxygen_bond_angstrom": 1.907, "share_of_its_oxygens_on_Si": 0.38, "share_of_its_oxygens_on_Hf": 0.62}}, "Si_O_Si_bridges": 39, "oxygens_on_one_Si": 18, "O_O_bonds": 0}, "structure_from_the_learned_potentials": {"cell_angstrom": [10.5, 10.5, 29.0], "elements": "O O O O O O Si O O O O Si O Si O O O O O O Si Si O O O Si O O Si Si O O Si O O O Si Si O O O Si O Si O Si O O O O O Si Si Si O O Si Si O Si O Si O Si O O O Si O O O Si O Hf Hf O O Hf O Hf Hf O O Hf O O Hf O O O O O Hf Hf Hf O O O O O O Hf O Hf O O O Hf O Hf O Hf Hf Hf O O Hf O O O O O O Hf O O O O O O O O Hf O O O Hf Hf O O Hf Hf O O O O Ti Tb O O Tb O O O O O O Tb Tb Tb O O Tb O Ti", "tags": "011100101001001010101011100101000010110010110100011001110010010011011101122211221122222221111111222122221222111221111121211112221121122121222111111111111111111111111", "positions_angstrom": [[5.513, 0.102, 5.479], [9.723, 0.544, 9.718], [1.826, 2.877, 11.489], [5.853, 7.145, 10.488], [1.048, 9.253, 6.243], [4.401, 6.578, 8.367], [4.337, 3.251, 9.606], [0.268, 1.223, 5.438], [5.379, 10.355, 12.268], [9.171, 1.807, 7.424], [7.974, 6.078, 5.31], [3.56, 0.437, 16.491], [6.774, 4.021, 6.288], [9.333, 6.546, 8.052], [6.328, 8.274, 14.227], [2.059, 8.61, 8.556], [9.627, 8.766, 11.023], [5.366, 3.629, 8.37], [9.247, 6.589, 9.658], [2.837, 3.448, 8.93], [4.996, 7.772, 9.323], [8.251, 4.642, 6.088], [4.68, 4.132, 10.994], [6.224, 2.225, 12.062], [6.306, 2.992, 16.477], [6.03, 10.327, 8.493], [4.247, 4.987, 6.325], [6.483, 0.317, 9.963], [10.263, 1.562, 8.576], [2.349, 8.757, 10.121], [8.074, 7.434, 7.497], [4.642, 2.486, 6.071], [9.298, 1.867, 5.804], [9.106, 3.44, 5.366], [10.07, 0.435, 12.327], [2.879, 0.58, 5.978], [5.573, 0.986, 11.147], [1.394, 6.072, 11.508], [4.71, 0.629, 7.952], [7.489, 8.835, 5.383], [0.399, 1.669, 14.494], [4.408, 0.924, 6.362], [1.965, 7.484, 11.045], [9.632, 1.536, 13.429], [7.22, 0.104, 7.44], [7.719, 3.278, 17.232], [5.75, 8.758, 8.256], [9.016, 5.047, 7.478], [2.831, 7.26, 6.422], [9.309, 2.959, 12.785], [1.472, 9.983, 10.72], [1.318, 0.357, 6.358], [1.547, 7.996, 7.149], [1.576, 3.504, 10.026], [3.188, 2.018, 16.505], [1.35, 5.107, 10.239], [7.268, 7.373, 6.063], [4.265, 6.544, 6.745], [6.459, 4.784, 12.833], [5.257, 3.793, 6.757], [1.049, 0.831, 7.895], [5.405, 3.62, 12.414], [5.643, 7.14, 6.103], [7.098, 10.354, 5.828], [4.408, 1.755, 10.3], [3.958, 8.8, 10.134], [0.276, 7.023, 7.431], [10.364, 10.208, 10.938], [4.399, 3.397, 13.715], [0.262, 2.926, 9.278], [8.124, 0.929, 5.166], [9.202, 7.232, 11.138], [3.874, 4.43, 17.84], [0.45, 1.909, 23.403], [0.451, 7.164, 23.402], [5.703, 3.062, 23.825], [10.332, 6.326, 11.988], [7.258, 0.873, 19.691], [9.205, 8.314, 23.826], [9.202, 9.749, 22.298], [8.804, 8.642, 18.406], [9.952, 6.927, 17.623], [2.196, 8.312, 23.828], [7.45, 7.165, 23.407], [7.45, 0.66, 21.817], [3.95, 0.66, 21.815], [2.201, 4.498, 22.305], [5.701, 8.313, 23.834], [9.201, 5.871, 23.775], [5.779, 4.93, 20.139], [5.652, 2.005, 19.718], [1.655, 7.32, 18.922], [1.218, 8.047, 17.173], [7.029, 7.305, 15.911], [5.491, 8.774, 18.514], [8.355, 5.96, 15.164], [7.454, 3.386, 22.01], [3.951, 5.911, 21.82], [0.454, 5.903, 21.822], [4.534, 0.012, 15.246], [0.452, 3.377, 22.013], [3.95, 7.162, 23.406], [5.698, 0.622, 23.772], [2.2, 9.747, 22.296], [5.574, 5.758, 15.616], [0.451, 8.627, 22.003], [2.204, 5.87, 23.776], [5.702, 4.502, 22.301], [5.292, 8.339, 16.572], [3.98, 0.927, 19.822], [0.655, 4.692, 17.853], [5.7, 9.75, 22.302], [9.205, 4.5, 22.304], [7.63, 5.773, 19.663], [4.378, 7.391, 19.262], [7.198, 9.968, 18.279], [2.084, 3.258, 17.915], [5.609, 9.945, 20.212], [2.199, 3.059, 23.833], [9.104, 10.139, 20.033], [3.951, 3.385, 22.016], [9.109, 7.241, 19.922], [2.118, 4.823, 20.1], [3.961, 5.563, 19.595], [0.027, 9.662, 17.746], [9.2, 0.619, 23.77], [3.952, 8.633, 22.017], [0.45, 0.653, 21.818], [8.146, 2.006, 18.198], [9.232, 4.662, 20.177], [7.45, 5.912, 21.822], [8.432, 0.884, 14.363], [4.72, 4.104, 15.887], [9.201, 3.061, 23.83], [5.699, 5.871, 23.774], [0.648, 1.865, 17.698], [7.451, 1.916, 23.399], [0.334, 5.958, 19.577], [7.45, 8.634, 22.015], [2.2, 0.617, 23.769], [3.95, 1.912, 23.401], [9.919, 5.259, 16.241], [2.376, 10.054, 20.169], [3.557, 7.448, 13.899], [7.034, 7.333, 18.301], [8.998, 3.304, 16.186], [3.91, 8.452, 15.373], [0.639, 0.576, 19.544], [8.315, 8.732, 16.35], [0.676, 6.985, 15.449], [5.768, 6.909, 12.537], [7.806, 4.765, 17.879], [4.24, 0.011, 17.942], [2.142, 5.494, 12.827], [7.981, 6.898, 12.116], [0.282, 4.697, 14.526], [2.943, 7.199, 16.293], [1.853, 3.269, 13.595], [9.712, 1.092, 16.347], [6.424, 10.462, 14.1], [2.708, 4.6, 15.385], [2.476, 2.184, 19.51], [8.77, 4.975, 13.211], [2.469, 9.692, 16.245], [2.159, 6.192, 14.69]]}, "structure_after_r2SCAN": {"cell_angstrom": [10.5, 10.5, 29.0], "elements": "O O O O O O Si O O O O Si O Si O O O O O O Si Si O O O Si O O Si Si O O Si O O O Si Si O O O Si O Si O Si O O O O O Si Si Si O O Si Si O Si O Si O Si O O O Si O O O Si O Hf Hf O O Hf O Hf Hf O O Hf O O Hf O O O O O Hf Hf Hf O O O O O O Hf O Hf O O O Hf O Hf O Hf Hf Hf O O Hf O O O O O O Hf O O O O O O O O Hf O O O Hf Hf O O Hf Hf O O O O Ti Tb O O Tb O O O O O O Tb Tb Tb O O Tb O Ti", "tags": "011100101001001010101011100101000010110010110100011001110010010011011101122211221122222221111111222122221222111221111121211112221121122121222111111111111111111111111", "positions_angstrom": [[5.513, 0.102, 5.479], [9.71, 0.534, 9.692], [1.9, 2.946, 11.46], [5.842, 7.13, 10.485], [1.048, 9.253, 6.243], [4.401, 6.578, 8.367], [4.33, 3.261, 9.577], [0.268, 1.223, 5.438], [5.229, 10.341, 12.164], [9.171, 1.807, 7.424], [7.974, 6.078, 5.31], [3.712, 0.777, 16.133], [6.774, 4.021, 6.288], [9.333, 6.546, 8.052], [6.441, 8.546, 13.99], [2.059, 8.61, 8.556], [9.694, 8.775, 10.98], [5.366, 3.629, 8.37], [9.269, 6.58, 9.65], [2.837, 3.448, 8.93], [5.003, 7.77, 9.319], [8.251, 4.642, 6.088], [4.746, 4.127, 10.942], [6.186, 2.151, 12.058], [6.453, 3.402, 16.269], [6.03, 10.327, 8.493], [4.247, 4.987, 6.325], [6.482, 0.343, 9.95], [10.263, 1.562, 8.576], [2.39, 8.817, 10.095], [8.074, 7.434, 7.497], [4.642, 2.486, 6.071], [9.298, 1.867, 5.804], [9.106, 3.44, 5.366], [10.098, 0.444, 12.269], [2.879, 0.58, 5.978], [5.479, 0.963, 11.074], [1.46, 6.118, 11.423], [4.71, 0.629, 7.952], [7.489, 8.835, 5.383], [0.507, 1.834, 14.295], [4.408, 0.924, 6.362], [1.984, 7.552, 11.001], [9.771, 1.713, 13.201], [7.22, 0.104, 7.44], [7.894, 3.721, 16.928], [5.75, 8.758, 8.256], [9.016, 5.047, 7.478], [2.831, 7.26, 6.422], [9.556, 3.099, 12.459], [1.523, 10.053, 10.688], [1.318, 0.357, 6.358], [1.547, 7.996, 7.149], [1.578, 3.531, 10.002], [3.304, 2.342, 16.046], [1.37, 5.145, 10.165], [7.268, 7.373, 6.063], [4.265, 6.544, 6.745], [6.625, 4.726, 12.72], [5.257, 3.793, 6.757], [1.049, 0.831, 7.895], [5.5, 3.642, 12.325], [5.643, 7.14, 6.103], [7.098, 10.354, 5.828], [4.356, 1.763, 10.248], [3.992, 8.848, 10.095], [0.276, 7.023, 7.431], [10.411, 10.217, 10.886], [4.488, 3.587, 13.631], [0.262, 2.921, 9.288], [8.124, 0.929, 5.166], [9.267, 7.247, 11.11], [4.105, 4.841, 17.544], [0.648, 2.441, 23.056], [0.649, 7.696, 23.054], [5.901, 3.594, 23.477], [10.412, 6.355, 11.946], [7.439, 1.341, 19.352], [9.402, 8.846, 23.478], [9.399, 10.281, 21.95], [8.99, 9.106, 18.103], [10.106, 7.388, 17.322], [2.394, 8.844, 23.48], [7.648, 7.697, 23.059], [7.648, 1.192, 21.469], [4.148, 1.192, 21.467], [2.399, 5.03, 21.957], [5.899, 8.845, 23.486], [9.399, 6.403, 23.427], [5.989, 5.422, 19.805], [5.849, 2.486, 19.346], [1.838, 7.811, 18.57], [1.374, 8.469, 16.813], [7.226, 7.704, 15.662], [5.665, 9.246, 18.183], [8.51, 6.354, 14.932], [7.652, 3.918, 21.662], [4.149, 6.443, 21.472], [0.652, 6.435, 21.474], [4.719, 0.3, 14.954], [0.65, 3.909, 21.665], [4.148, 7.694, 23.058], [5.896, 1.154, 23.424], [2.398, 10.279, 21.949], [5.726, 6.115, 15.139], [0.648, 9.159, 21.656], [2.401, 6.402, 23.428], [5.9, 5.034, 21.953], [5.42, 8.651, 16.298], [4.162, 1.44, 19.456], [0.837, 5.142, 17.585], [5.898, 10.282, 21.955], [9.402, 5.032, 21.956], [7.829, 6.262, 19.337], [4.588, 7.85, 18.941], [7.386, 10.445, 17.917], [2.243, 3.705, 17.387], [5.802, 10.442, 19.865], [2.397, 3.591, 23.485], [9.286, 10.63, 19.698], [4.149, 3.917, 21.668], [9.298, 7.741, 19.62], [2.32, 5.367, 19.816], [4.158, 6.016, 19.249], [0.201, 10.108, 17.423], [9.398, 1.151, 23.422], [4.15, 9.165, 21.669], [0.648, 1.185, 21.471], [8.373, 2.486, 17.909], [9.433, 5.16, 19.836], [7.648, 6.444, 21.474], [8.508, 1.26, 14.155], [4.909, 4.472, 15.604], [9.399, 3.593, 23.482], [5.897, 6.403, 23.427], [0.794, 2.348, 17.279], [7.649, 2.448, 23.052], [0.555, 6.443, 19.272], [7.648, 9.166, 21.668], [2.397, 1.149, 23.421], [4.148, 2.444, 23.053], [10.05, 5.668, 16.02], [2.564, 10.589, 19.825], [3.684, 7.649, 13.638], [7.228, 7.8, 17.985], [9.071, 3.719, 15.788], [4.083, 8.746, 15.04], [0.822, 1.11, 19.171], [8.473, 9.184, 16.006], [0.818, 7.303, 15.145], [5.847, 6.911, 12.555], [8.037, 5.222, 17.544], [4.398, 0.446, 17.603], [2.31, 5.59, 12.696], [8.043, 6.917, 12.069], [0.461, 4.922, 14.413], [3.085, 7.534, 16.012], [2.002, 3.4, 13.552], [9.74, 1.398, 16.096], [6.568, 10.728, 13.792], [2.823, 4.868, 15.318], [2.694, 2.692, 19.029], [8.862, 5.006, 13.138], [2.635, 10.027, 15.905], [2.293, 6.436, 14.491]]}, "notes_on_the_results": {"known_limit": "Where our DFT code holds a lanthanide's 4f shell in the core, it uses pslibrary's PAW files with an added f projector. That projector was set by agreement with VASP, so a repeat in VASP isn't wholly independent. "}, "run_times": ["melt and quench of 2 cells with the learned potential PET-MAD, 64 runs (165 atoms): 2,053 to 5,616 s each on 4 vCPUs (AMD EPYC, Intel Xeon).", "r²SCAN relaxation in our DFT code, 128 runs (165 atoms): 130 to 933 s each on 16 vCPUs (AMD EPYC, Intel Xeon).", "HSE06 single point in our DFT code, 4 runs (165 atoms): 661 to 766 s each on 16 vCPUs (AMD EPYC)."]}